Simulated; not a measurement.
{"formula": "ZnInGaO4", "space_group": "R3m", "property": "point defect", "of": {"defect": "interstitial H"}, "method": {"name": "HSE06 supercell at one k-point, with the atoms relaxed from where r²SCAN left them after a search in PBEsol, and corrected for its size, with r²SCAN's changes of energy in a larger supercell of 175 atoms", "program": "VASP 6.6.1, with our DFT code for the band gap and the permittivities, and pydefect 0.10.1 for the correction", "known_error": "Hydrogen's levels were 0.09 eV from measured ones on average in eight semiconductors, though in wide gaps it came out deep where a shallow state is also seen; those tests had no larger supercell and no relaxation in the hybrid."}, "notes": ["Charges from +1 to −1 were calculated, in a supercell of 63 atoms whose images lie 9.9 Å apart. There, at one mean-value k-point, away from Γ, VASP relaxed 23 defect structures with PBEsol, and then, with r²SCAN, the best at each charge that the defect held. A relaxation stops, often at its first step in the second functional, once it is predicted to gain under 4 meV more in the first or 8 meV in the second, and that gain is counted. One that runs out of steps may have up to 50 meV left. The size correction (after Kumagai and Oba) uses a static permittivity of 9.4 to 13.0 by axis.", "Only its likeliest places were calculated, so a lower one may have been missed. Only the nearest neighbours are listed, so longer bonds may be left out.", "The remaining notes are on the crystal's structure and ground state.", "The gap of an oxide of Zn, Cd, In or tetravalent Sn in r²SCAN is often half the real one."], "caution": "Some of these results are doubtful; see the notes after them.", "structure": {"cell": {"a": 3.311, "c": 25.764}, "sites": [["Zn", "3a", 0, 0, 0], ["In", "3a", 0, 0, 0.2157], ["Ga", "3a", 0, 0, 0.4316], ["O", "3a", 0, 0, 0.0977], ["O", "3a", 0, 0, 0.3553], ["O", "3a", 0, 0, 0.5074], ["O", "3a", 0, 0, 0.9235]], "relaxed_in": "r²SCAN", "starting_structure": "a calculated one from the Materials Project"}, "values": {"host_band_gap_eV": 3.03, "stable_charges": [1, 0], "transition_levels": [{"charges": "+1/0", "above_valence_band_eV": 3.0, "below_conduction_band_eV": 0.03, "kind": "shallow donor"}]}, "ground_state": {"method": "r²SCAN", "program": "our DFT code", "energy_above_hull_meV_per_atom": 22, "magnetic_order": "none"}, "notes_on_the_results": {"notes": ["VASP then relaxed the perfect cell and four of the defect's structures in HSE06, on the same lattice. The perfect cell's atoms moved by up to 0.02 Å, which gained 0.02 eV, and the defect's structures were given the same moves beforehand. The valence-band top is the perfect cell's highest level, moved by r²SCAN's step from its k-point to the true top. The gap of 3.03 eV is HSE06's by our DFT code on r²SCAN's structure, plus the 0.02 eV by which relaxing widened it at the cell's k-point.", "With r²SCAN, VASP also relaxed the states that are stable or nearly so in a larger supercell, of 175 atoms whose images lie 12.8 Å apart, and corrected them likewise. That changed their energies by 0.00 eV at +1. HSE06 wasn't run in that cell, and its energies at those charges are given the same changes.", "As the Fermi level rises through the gap, the defect's charge goes from +1 to 0. (+1/0) is shallow: no deeper state of its electron was found, and a hydrogen-like model with a calculated band mass of 0.23 free-electron masses binds it by roughly 0.029 eV. No negative state was found to be stable in the gap.", "Counting from the valence-band top, the study from r²SCAN's energies, in HSE06's gap of 3.01 eV on r²SCAN's structure, has (+1/0) shallow, about 0.029 eV from the conduction-band bottom by a hydrogen-like model.", "At a charge of +1, it has 1 O at 0.97 Å.", "The defect's own relaxation in HSE06 gained 0.02 eV at +1, 0.01 eV at 0 and 0.02 eV at −1.", "From H₂ gas at 1000 K and 1 bar, whatever else that would form, H⁺ costs −1.63 eV with the Fermi level at the valence-band top.", "These further numbers aren't settled. Another state at a charge of 0 isn't counted, since some of the charge is in a band. If it is counted, then by HSE06's own states, at +1, 0 and −1, (+1/0) lies 0.57 eV inside the conduction band. The energy of so spread an electron depends on the cell. At its one k-point, the perfect crystal's lowest empty level lies 0.98 eV above the conduction-band bottom, and the electron gains up to 0.18 eV by exchange with itself.", "A shallow level's depth isn't the hybrid's own, since the model takes its mass and permittivity from the study in r²SCAN. HSE06 often makes so wide a gap too narrow, by a few tenths of an eV or, in the widest, by over 2 eV, so levels may lie further from one edge or both than is given, and one just inside the true gap may be missed."]}, "run_times": {"this_property": ["Our DFT code, r²SCAN single point (7 atoms, 121 k-points): 4 s on 4 vCPUs (AMD EPYC).", "Our DFT code, HSE06 single point with band energies (7 atoms, 121 k-points, bands at 3 k-points): 31 s on 16 vCPUs (AMD EPYC).", "Our DFT code, r²SCAN single point with band energies (7 atoms, 432 k-points, bands at 4 k-points): 5 s on 4 vCPUs (AMD EPYC).", "Our DFT code, r²SCAN DFPT Γ-point phonons, permittivity and Born charges with their ground state (7 atoms, 256 k-points, 256-point k-mesh for the density and further k-points of its own for the field's response): 15 s on 16 vCPUs (AMD EPYC).", "pydefect, finite-size charge corrections, 26 runs: 2 to 3 s each on 4 vCPUs (AMD EPYC), summing to 75 s.", "Its runs, timed or not, include those on the perfect crystal, and the semilocal search for the defect's structures."]}}